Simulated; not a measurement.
{"formula": "La2NiSnO6", "space_group": "P2_1/c", "property": "refractive index and optical absorption", "method": {"name": "r²SCAN+U by independent particles, moved to HSE06's gap, without excitons, local fields, phonons or spin–orbit coupling", "program": "dft", "known_error": "We have no test on magnets, and in our tests on 54 other crystals with direct gaps over 1.2 eV, it missed the refractive index measured below the gap by 3% on average."}, "notes": ["In a magnet one shift for all transitions is crude, and those within an ion's own shell, which colour many such crystals, are missing. r²SCAN+U misplaces the f levels of La, so the transitions from or to them are unreliable.", "The onsets share the error of HSE06's gap. In our tests on 44 magnetic insulators of 3d metals, HSE06 missed the measured gap, mostly an edge of absorption, by 0.7 eV on average, and was usually too wide.", "The remaining notes are on the crystal's structure and ground state.", "In our tests on oxides of divalent Mn or Ni, the gap in r²SCAN with a U was mostly too narrow, by up to 1.8 eV.", "r²SCAN+U can choose the wrong magnetic order, or give one to a crystal that really has none."], "values": {"refractive_index_at_long_wavelengths": 2.05, "electronic_permittivity": 4.21, "refractive_index_at_589_nm": 2.09, "refractive_index_at_589_nm_by_polarisation": {"nearly perpendicular to the ab plane": 2.08, "at 5° from b": 2.09, "at 7° from a": 2.1}, "birefringence_at_long_wavelengths": 0.025, "birefringence_at_589_nm": 0.026, "abbe_number": 39, "onset_of_direct_absorption_at_1_per_μm_eV": 5.15, "onset_above_band_gap_eV": 0.38, "onset_of_direct_absorption_at_10_per_μm_eV": 5.83, "direct_absorption_at_589_nm_per_μm": 0, "efficiency_of_an_ideal_solar_cell_0.5_μm_thick_by_direct_absorption_percent": 0.0}, "structure": {"cell": {"a": 5.632, "b": 5.738, "c": 9.773, "beta": 124.9}, "sites": [["La", "4e", 0.238, 0.0449, 0.7493], ["Ni", "2a", 0, 0, 0], ["Sn", "2d", 0.5, 0, 0.5], ["O", "4e", 0.1593, 0.2043, 0.4516], ["O", "4e", 0.2471, 0.7087, 0.4502], ["O", "4e", 0.3439, 0.0269, 0.2516]], "relaxed_in": "r²SCAN+U (U = 2.4 eV on Ni)", "starting_structure": "a calculated one from the Alexandria database"}, "ground_state": {"method": "r²SCAN+U", "program": "dft", "energy_above_hull_meV_per_atom": 4, "magnetic_order": "antiferromagnetic"}, "notes_on_the_results": {"notes": ["Every transition is moved up by 1.07 eV, which makes the least direct gap 4.76 eV, as in HSE06. That is also its band gap.", "The transition across r²SCAN+U's least direct gap is forbidden or nearly so: its Kane energy 2|p|²/m is under 0.01 eV. The first transition at that point whose mean Kane energy is 1 eV or more lies 1.67 eV higher.", "Direct absorption that is under 1 per μm, but can still matter in a thick piece, begins at the least direct gap of 4.76 eV.", "Some polarisation reaches 1 per μm at 5.07 eV, and at 5.28 eV all of them do, a spread of 0.21 eV. The first polarisation lies at 38° from b and the last at 47° from c, 89° apart.", "Up to 12 eV, the mean ε₂, smoothed, has a peak of 5.8 at 9.3 eV."]}, "run_times": {"this_property": ["HSE06 single point with band energies (40 atoms, 18 k-points, bands at 6 k-points, spin-polarised): 1.9 min on 32 vCPUs (AMD EPYC).", "r²SCAN+U single point with independent-particle optics, 2 runs (40 atoms, 96 k-points, spin-polarised): 5.8 min (1 k-point for the optics, 183 empty bands) and 97 min (230 empty bands) on 16 vCPUs (AMD EPYC).", "Together these used 28 vCPU-hours."]}}